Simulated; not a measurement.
{"formula": "GdCrVO6", "space_group": "Cc", "property": "relaxed structure and formation energy", "method": {"name": "r²SCAN+U (U = 1 eV on Cr and 1 eV on V)", "program": "dft", "known_error": "On oxides and halides with a U in our tests, it missed measured formation enthalpies by 0.03 eV per atom and volumes by 1% on average. Its competing phases and elements may have used any of our builds. Put on one zero, their energies agreed within 0.13 meV per atom in nine of ten, but about one magnetic run in fifty ended in another state."}, "notes": ["A learned potential took the relaxation's first steps, and DFT finished it. No distortion of lower symmetry was looked for, except any that an order of spins or orbitals brings, so the crystal may be unstable against one.", "The hull is built from a list of measured and predicted phases of these elements, in the same method. Most of those were relaxed by a learned potential and then loosely by DFT, which in a few left the potential's cell as it was.", "The energies of the metals with a U, and of O₂, F₂ and Cl₂, each have a shift that is fitted to measured formation enthalpies.", "A label such as O1 counts that element's sites, in the structure's order.", "The formation energy is relative to ferromagnetic hcp Gd, Cr's fitted energy, V's fitted energy and O₂'s fitted energy.", "Our list of phases has no other structure of this formula, so none was compared.", "In our tests on oxides, the gap in r²SCAN with a U missed measured ones by 0.5 eV on average, and was about as often too wide as too narrow.", "r²SCAN+U can choose the wrong magnetic order, or give one to a crystal that really has none.", "With a U, an order of the d orbitals can distort a crystal far more than it really does."], "caution": "Some of these results are doubtful; see the notes after them.", "values": {"formation_energy_eV_per_atom": -2.673, "energy_above_hull_meV_per_atom": 139, "band_gap_eV": 0.93, "gap_is_direct": true, "least_direct_gap_eV": 0.93, "density_g_per_cm3": 5.6, "volume_Å3_per_atom": 11.73, "magnetic_order": "ferromagnetic", "kind_of_order_is_decided_in_this_method": true, "net_moment_μB_per_formula_unit": 9.0, "dimensions_of_bonding": 3, "is_polar": true, "nearest_neighbours_Å": {"Cr–O": 1.77, "V–O": 1.79, "Gd–O": 2.28}, "neighbours": {"Gd": "6 O at 2.28 to 2.39 Å [GdO₆ octahedron, angles 83 to 96°]", "Cr": "6 O at 1.77 to 2.02 Å [CrO₆ octahedron, uneven bonds, angles 77 to 99°]", "V": "6 O at 1.79 to 2.06 Å [VO₆ octahedron, uneven bonds, angles 80 to 100°]", "O1, O2, O3, O4 and O5": "1 V at 1.79 to 1.96 Å, 1 Cr at 1.84 to 2.02 Å (V–O–Cr 95 to 101°) and 1 Gd at 2.28 to 2.39 Å", "O6": "1 Cr at 1.77 Å, 1 V at 2.06 Å (Cr–O–V 98°) and 1 Gd at 2.32 Å"}, "shortest_distances_of_other_pairs_Å": {"Cr–V": 2.83, "Gd–Cr": 3.59, "Gd–V": 3.69}, "lowest_mixture_of_other_formulas": [{"formula": "GdVO4", "space_group": "I4_1/amd", "share_of_atoms": 0.667, "formation_energy_eV_per_atom": -3.179, "structure_is_from": "the Materials Project"}, {"formula": "CrO2", "space_group": "P4_2/mnm", "share_of_atoms": 0.333, "formation_energy_eV_per_atom": -2.077, "structure_is_from": "the Materials Project"}], "energy_above_that_mixture_meV_per_atom": 139}, "structure": {"cell": {"a": 4.918, "b": 8.698, "c": 9.875, "beta": 91.35}, "sites": [["Gd", "4a", 0, 0.0025, 0], ["Cr", "4a", 0.0032, 0.338, 0.2686], ["V", "4a", 0.0151, 0.3317, 0.7399], ["O", "4a", 0.1413, 0.4955, 0.6521], ["O", "4a", 0.1912, 0.179, 0.155], ["O", "4a", 0.1936, 0.1885, 0.6468], ["O", "4a", 0.3089, 0.3159, 0.8671], ["O", "4a", 0.3287, 0.3104, 0.3609], ["O", "4a", 0.377, 0.0055, 0.8624]], "relaxed_in": "r²SCAN+U (U = 1 eV on Cr and 1 eV on V)", "before_relaxation": {"source": "a calculated one from the Open Quantum Materials Database", "space_group": "P-31c", "cell": {"a": 4.975, "c": 9.738}, "sites": [["Gd", "2b", 0, 0, 0], ["Cr", "2c", "1/3", "2/3", 0.25], ["V", "2d", "2/3", "1/3", 0.25], ["O", "12i", 0.0047, 0.3706, 0.6417]]}}, "notes_on_the_results": {"notes": ["The crystal's relaxation began in space group P-31c with 18 atoms in the primitive cell, and didn't keep that symmetry.", "Through its 6 O, Gd shares corners with 6 Cr and 6 V. Through its 6 O, Cr shares edges with 3 V, and corners with 6 Gd. Through its 6 O, V shares edges with 3 Cr, and corners with 6 Gd.", "Occupations of the d shells' natural orbitals, out of 1 for each spin, with U = 1 eV on Cr and 1 eV on V: Cr, majority 0.97 × 2, 0.43, 0.37, 0.35 and minority 0.34, 0.31, 0.20, 0.14 × 2; V, majority 0.39, 0.38, 0.29 × 2, 0.27 and minority 0.38, 0.37, 0.26, 0.25, 0.24.", "The electrons with a U may settle in several states, and this is the lowest that a search found in this cell. The orbitals with a U have less symmetry than the starting structure, and the atoms were free to follow.", "The band gap is direct, at the zone-boundary point k = (0.5, 0.5, −0.5). Both edges of the gap belong to the majority spin. Here k is in the reciprocal axes of the conventional cell."]}, "run_times": {"relaxation_and_ground_state": ["The learned potential PET-OMat, first guess at the structure, which DFT may not use (18 atoms): 13 s on 4 vCPUs (AMD EPYC).", "r²SCAN+U single point, 3 runs (18 atoms, 48 k-points, spin-polarised): 58 s to 2.5 min each on 4 vCPUs (Intel Xeon), summing to 5.5 min.", "r²SCAN+U search for the lowest filling of the orbitals, 3 runs (18 atoms, 12 k-points, spin-polarised, light settings): 52 s to 12 min each on 4 vCPUs (Intel Xeon), summing to 17 min.", "r²SCAN+U single point, 9 runs (18 atoms, spin-polarised): from 33 s (30 k-points, light settings) to 1.8 min (48 k-points) on 4 vCPUs (Intel Xeon), summing to 9.7 min.", "r²SCAN+U single point, 14 runs (spin-polarised): from 18 s (18 atoms, 96 k-points, light settings) to 90 s (36 atoms, 48 k-points, light settings) on 16 vCPUs (Intel Xeon), summing to 12 min.", "r²SCAN+U relaxation, 6 runs (18 atoms, spin-polarised): from 78 s (108 k-points, 6 steps) to 4.1 min (240 k-points, 6 steps) on 16 vCPUs (Intel Xeon), summing to 13 min.", "r²SCAN+U single point with band energies, 3 runs (18 atoms, 240 k-points, spin-polarised): from 47 s (bands at 17 k-points) to 2.3 min (bands at 208 k-points) on 16 vCPUs (Intel Xeon), summing to 4.2 min.", "Together these used 9.9 vCPU-hours."]}}